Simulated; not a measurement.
{"formula": "LaCu3Zn", "space_group": "I4mm", "property": "electric field gradients and quadrupole couplings", "method": {"name": "r²SCAN", "program": "dft", "known_error": "In our tests on 74 crystals, 83 quadrupole couplings of various elements lay typically 10% from the measured ones, and within 25% four times in five, though small ones can be far off."}, "notes": ["The gradients are for atoms at rest. Vzz is the tensor's principal value of largest size. A coupling is the size of eQVzz/h, for the isotope's tabulated quadrupole moment Q (Stone, IAEA, INDC(NDS)-0833, 2021). A site's number counts its element's sites in the structure's order."], "caution": "Some of these results are doubtful; see the notes after them.", "structure": {"cell": {"a": 4.4, "c": 9.1}, "sites": [["La", "2a", 0, 0, 0], ["Cu", "2a", 0, 0, 0.3662], ["Cu", "4b", 0, 0.5, 0.2529], ["Zn", "2a", 0, 0, 0.6322]], "relaxed_in": "r²SCAN", "starting_structure": "a calculated one from the Alexandria database"}, "values": {"sites": {"La": {"Vzz_1e21_V_per_m2": -2.06, "asymmetry": 0.0, "isotope": "139La", "quadrupole_coupling_size_MHz": 10.2, "highest_NQR_line_MHz": 2.2}, "Cu1": {"Vzz_1e21_V_per_m2": 0.12, "asymmetry": 0.0, "Vzz_axis": "along c (towards a neighbouring Zn)", "isotope": "63Cu", "quadrupole_coupling_size_MHz": 0.639, "highest_NQR_line_MHz": 0.32}, "Cu2": {"Vzz_1e21_V_per_m2": 4.84, "asymmetry": 0.31, "Vzz_axis": "along c", "isotope": "63Cu", "quadrupole_coupling_size_MHz": 25.7, "highest_NQR_line_MHz": 13.1}, "Zn": {"Vzz_1e21_V_per_m2": -0.01}}}, "ground_state": {"method": "r²SCAN", "program": "dft", "energy_above_hull_meV_per_atom": 54, "magnetic_order": "none"}, "notes_on_the_results": {"notes": ["At Cu1, a coarser mesh of k-points changes the gradient by 11%.", "By Löwdin's projections, Cu1's d orbitals hold 9.77 electrons, and dxy + dx²−y² − (dxz + dyz)/2 − dz² is −0.01, with z along the axis of Vzz; Cu2's d orbitals hold 9.77 electrons, and dxy + dx²−y² − (dxz + dyz)/2 − dz² is 0.00, with z along the axis of Vzz. These counts move charge from anions to cations, so they compare only between sites with like neighbours, and to about 0.03 electron. A positive imbalance makes Vzz more positive, but uneven p orbitals, which aren't counted, often outweigh it.", "At La and Zn, a coarser mesh of k-points may change the gradient by up to a quarter, or by 0.04 × 10²¹ V/m² where it is small.", "At Zn the asymmetry comes out as 0.00, and 67Zn's coupling and highest NQR line as 0.044 and 0.013 MHz. Only Vzz is given as a value, and it shows only that the gradient is near zero, since in a metal so small a one may be mostly the k-mesh's noise."]}, "run_times": {"this_property": ["r²SCAN single point with electric field gradients, 2 runs (5 atoms): 36 s (2,025 k-points) and 69 s (4,500 k-points) on 4 vCPUs (AMD EPYC).", "r²SCAN single point (5 atoms, 972 k-points): 34 s on 4 vCPUs (AMD EPYC).", "Together these used 9.3 vCPU-minutes."]}}